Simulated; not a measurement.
{"formula": "Sc2Re3Al", "space_group": "P6_3/mmc", "property": "plasma frequency and Fermi velocity", "method": {"name": "r²SCAN", "program": "The DFT code and BoltzTraP2 26.3.1", "known_error": "In our tests on 28 metals, its plasma frequencies missed the measured ones by 13% in the median and were mostly too high, most of all in the magnets Fe and FeSn, at 1.7 and 2.6 times the measured."}, "notes": ["BoltzTraP2 interpolated the bands from 105 irreducible k-points. The sums over the Fermi surface are at 300 K, without spin–orbit coupling. The plasma frequency is Drude's, unscreened. All electrons are taken to have one mean free path λ, which isn't calculated. Correlations that make electrons heavier are left out."], "values": {"plasma_frequency_eV": 4.39, "rms_fermi_velocity_1e5_m_per_s": 4.46, "resistivity_times_mean_free_path_1e-16_ohm_m2": 12.0, "lowest_plasma_frequency_eV": 3.63, "highest_plasma_frequency_eV": 4.72, "resistivity_times_mean_free_path_along_best_axis_1e-16_ohm_m2": 10.3, "resistivity_times_mean_free_path_along_worst_axis_1e-16_ohm_m2": 18.1}, "structure": {"cell": {"a": 5.22, "c": 8.665}, "sites": [["Sc", "4f", "1/3", "2/3", 0.0664], ["Re", "6h", 0.8292, 0.6584, 0.25], ["Al", "2a", 0, 0, 0]], "relaxed_in": "r²SCAN", "starting_structure": "a calculated one from the Open Quantum Materials Database"}, "ground_state": {"method": "r²SCAN", "program": "dft", "energy_above_hull_meV_per_atom": 0, "magnetic_order": "none"}, "notes_on_the_results": {"notes": ["The plasma frequency is 4.72 eV in the ab plane and 3.63 along c, with a root mean square of 4.39. On their own k-mesh, these sums have 0.63 states per eV and atom at the Fermi level.", "The resistivity times λ is 10.3 × 10⁻¹⁶ Ω m² in the ab plane and 18.1 along c, with a harmonic mean of 12.0."]}, "run_times": {"this_property": ["r²SCAN single point with band energies (12 atoms, 320 k-points, bands at 48 k-points): 19 s on 4 vCPUs (Intel Xeon).", "r²SCAN single point with band energies, 2 runs (12 atoms, 320 k-points): 13 s (bands at 105 k-points) and 23 s (bands at 320 k-points) on 16 vCPUs (Intel Xeon).", "BoltzTraP2, band interpolation and Boltzmann transport, 2 runs (12 atoms): 3 s (11 bands, 48 irreducible k-points) and 3 s (12 bands, 105 irreducible k-points) on 4 vCPUs (AMD EPYC).", "Together these used 11 vCPU-minutes."]}}